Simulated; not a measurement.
{"step": "CH2CH* + O* → C2H2* + OH*", "face": "Ru(10-15)", "about": "Part of a network of reactions for the thermal atomic layer deposition of Ru on itself. The slab was cut from the crystal at rev-vdW-DF2's lattice (a = 2.711, c = 4.276 Å), and is 7.2 Å thick, with its lowest 50% of atoms held. It has narrow (0001) terraces, between steps of both close-packed sorts. In rev-vdW-DF2's tests of this slab with Cl, CO and an adatom, a finer k-mesh than the energies' moved an energy of adsorption by up to 0.01 eV (0.6%), a wider cell (where the site was the same) by 0.01 eV (0.6%), and more held layers by 0.13 eV (7.0%), where the percentages are of those energies' mean size.", "method": "Plane-wave PAW DFT in our DFT code. rev-vdW-DF2 made the structures and vibrations, from starts that learned potentials proposed, and r²SCAN+rVV10, optB88-vdW and RPBE are single points on those structures. optB88-vdW is close kin to rev-vdW-DF2, so their agreement shows little, and RPBE has no dispersion, so it binds large fragments too weakly. A star marks what is adsorbed. Each fragment is alone in its cell on a clean face, where a film that grows is crowded and rough. Energies are electronic, with no zero-point energy unless they say so. The slab is Ru80, with its lowest 40 atoms held, in a cell of 1.35 nm² by 22.5 Å, with a dipole correction. Its k-mesh is 2×2 shifted for structures and 3×3 for energies, which are extrapolated from a Gaussian smearing of 0.2 eV. Each energy had a search for lower electronic states. rev-vdW-DF2's also tested for a magnet, and the other methods have spin only where it found one. Wavenumbers are with the slab held still, so by the reduced mass the stretch of a bond to one of its atoms is too low, by up to about half where that atom is much the lighter. Reactants and products are each at their lowest found, and apart, from runs that aren't among those timed here. Atoms count as bonded within 1.22 times the sum of their covalent radii plus 0.1 Å, and hollows of different stacking aren't told apart.", "search": "The learned potential PET-MAD began 18 scans and 40 guesses with the bonds half made, and refined the lowest, which it also tried at 24 other places. Another learned potential climbed from 32 copies of the lowest tops. DFT tried 2 of the lowest paths, and a lower one may exist. Moves between sites and conformers are taken to be faster than the step. One calculator jumped between all these structures, which is the likely cause of any warning on its trajectory's energy.", "known_errors": ["Against 15 barriers of small molecules on Ru, Rh, Ir and NiAl, derived from measurements (three are those of functionals that match molecular beams, one of them RPBE), the mean absolute error was 0.41 eV (46% of the mean size) in rev-vdW-DF2, 0.50 (55%) in r²SCAN+rVV10, 0.35 (39%) in optB88-vdW and 0.16 (18%) in RPBE. On average rev-vdW-DF2 put the 7 from the gas 0.56 eV (77%) too low, the 5 splittings on the surface 0.29 eV (31%) too low and the 3 recombinations 0.28 eV (22%) too high. In rev-vdW-DF2, 29 differences between them of over 0.2 eV (0.87 on average) were 58% off, and 86% had the right sign. So rev-vdW-DF2 missed our pass mark (0.2 eV and 25%, with differences under 50% off and 85% right in sign). RPBE met it. Trends between faces are barely tested. No measured case had a halogen, a precursor or a large ligand, or was on Mo or a silicide.", "A random 162 steps were searched again on PET-MAD alone, about three times as hard and from another seed. In rev-vdW-DF2 its top was over 0.1 eV lower (about 14% of a typical barrier) in 24, and that much higher in 11. Only 10 of the lower ones were converged saddles that lead to the products, and those were at most 0.5 eV lower.", "As a test of the program alone, VASP made r²SCAN+rVV10 single points on the same structures for 1099 steps of smaller fragments without spin. Its barriers differed from our DFT code's by a mean 0.004 eV (0.6% of their mean size), and by at most 0.03."], "outcome": "The top is a saddle that was converged on DFT's forces, with a negative curvature along its mode. DFT relaxations from its two sides gave the structures before and after it. Those could stop at 0.05 eV/Å, so either may be a shelf and no true minimum.", "top_above_the_reactants_eV": {"rev-vdW-DF2": 1.35, "r²SCAN+rVV10": 1.41, "optB88-vdW": 1.34, "RPBE": 1.41, "range": "0.07 eV, 5% of their mean size (0.07 eV without RPBE)"}, "reaction_energy_eV": {"rev-vdW-DF2": -0.22, "r²SCAN+rVV10": -0.24, "optB88-vdW": -0.23, "RPBE": -0.27, "range": "0.05 eV, 21% of their mean size (0.02 eV without RPBE)", "signs": "agree"}, "rates": {"about": "By transition-state theory, at kT/h over the highest in free energy of the top and the two sides, with no tunnelling, diffusion or count of equivalent paths. Where two fragments meet, a constant is per site, and is to be multiplied by both coverages. The adsorbate's atoms vibrate harmonically on a rigid slab, with imaginary modes and those under 50 cm⁻¹ raised to that, which understates the entropy of what is loosely bound.", "°C": [200, 300, 400], "forward": {"rev-vdW-DF2_zero_point_change_to_the_top_eV": -0.07, "rev-vdW-DF2_prefactor_over_the_top_at_300_°C_per_s": "9.7e+12", "log10_rate_constant_per_s": {"rev-vdW-DF2": [-0.7, 1.7, 3.5], "r²SCAN+rVV10": [-1.3, 1.2, 3.1], "optB88-vdW": [-0.6, 1.8, 3.6], "RPBE": [-1.3, 1.2, 3.0], "range": [0.7, 0.6, 0.6], "range_without_RPBE": [0.7, 0.6, 0.5]}}, "backward": {"rev-vdW-DF2_zero_point_change_to_the_top_eV": -0.1, "rev-vdW-DF2_prefactor_over_the_top_at_300_°C_per_s": "2.9e+12", "log10_rate_constant_per_s": {"rev-vdW-DF2": [-3.2, -0.4, 1.5], "r²SCAN+rVV10": [-4.0, -1.1, 0.9], "optB88-vdW": [-3.2, -0.4, 1.5], "RPBE": [-4.3, -1.4, 0.7], "range": [1.1, 1.0, 0.8], "range_without_RPBE": [0.8, 0.7, 0.6]}}}, "in_rev-vdW-DF2": {"apart": {"CH2CH*": "C to 3 Ru; H to 1 Ru (×2); C to 2 Ru", "O*": "O to 2 Ru", "C2H2*": "C to 2 Ru; C to 3 Ru; H to 1 Ru", "OH*": "O to 2 Ru"}, "along_the_path": {"before": {"eV_against_the_top_on_the_structures_mesh": -0.67, "parting_C3–H4_Å": 1.14, "forming_H4–O6_Å": 2.31, "bonded": "C to 3 Ru; C to 2 Ru; O to 3 Ru"}, "top": {"eV_against_the_top_on_the_structures_mesh": 0.0, "parting_C3–H4_Å": 1.46, "forming_H4–O6_Å": 1.22, "bonded": "C to 3 Ru; C to 2 Ru; O to 3 Ru"}, "after": {"eV_against_the_top_on_the_structures_mesh": -0.26, "parting_C3–H4_Å": 2.2, "forming_H4–O6_Å": 0.98, "bonded": "C to 3 Ru; C to 2 Ru; O to 3 Ru"}}, "at_the_top": {"bonds_to_the_slab_Å": {"C1–Ru(s)": [2.11, 2.11, 2.37], "C3–Ru(s)": [2.17, 2.17], "O6–Ru(s)": [2.05, 2.09, 2.09]}, "own_bonds_Å": {"C1–H2": 1.09, "C1–C3": 1.41, "C3–H5": 1.1, "H4–O6": 1.22}, "bader_charge_e": -1.2, "bader_charges_e": {"C1": -0.39, "H2": 0.08, "C3": -0.46, "H4": 0.46, "H5": 0.08, "O6": -0.98}, "work_function_eV": {"clean": 4.87, "with_it": 4.67}, "d_band_centre_of_the_bonded_atoms_when_clean_eV": -1.46, "largest_move_of_a_slab_atom_Å": 0.11, "wavenumbers_cm-1": "1358i 199 214 322 337 377 389 507 566 620 777 796 816 1023 1139 1300 3015 3041", "structure_Å": "C1 0.00 0.00 1.19; H2 0.79 0.09 1.95; C3 -1.37 -0.15 1.49; H4 -2.60 -0.28 0.72; H5 -1.77 -0.20 2.52; O6 -3.61 -0.39 0.04; Ru(s) 1.17 0.13 -0.86; Ru(s) -0.76 -1.48 -0.10; Ru(s) -1.06 1.28 -0.10; Ru(s) -3.06 -1.74 -1.46; Ru(s) -3.36 1.04 -1.47; Ru(s) -5.51 -0.60 -0.67"}}, "run_times": ["a search for a fragment's poses with the learned potential PET-MAD (85 atoms): 174 s on 16 vCPUs (Intel Xeon).", "a search for a step's saddles with the learned potential PET-MAD (86 atoms): 2,311 s on 16 vCPUs (Intel Xeon).", "rev-vdW-DF2 search for a saddle and its ends in our DFT code, with the learned potential PET-MAD choosing the steps (86 atoms): 706 s on 16 vCPUs (AMD EPYC).", "rev-vdW-DF2 relaxation of a slab in our DFT code (80 atoms): 45 s on 16 vCPUs (AMD EPYC).", "rev-vdW-DF2 single point on a slab in our DFT code, with a search for lower electronic states, 3 runs (80 to 86 atoms): 29 to 725 s each on 16 vCPUs (AMD EPYC, Intel Xeon).", "r²SCAN+rVV10 single point on a slab in our DFT code, with a search for lower electronic states, 2 runs (80 to 86 atoms): 156 to 870 s each on 16 vCPUs (AMD EPYC, Intel Xeon).", "optB88-vdW single point on a slab in our DFT code, with a search for lower electronic states, 2 runs (80 to 86 atoms): 54 to 56 s each on 16 vCPUs (AMD EPYC).", "RPBE single point on a slab in our DFT code, with a search for lower electronic states, 2 runs (80 to 86 atoms): 37 to 91 s each on 16 vCPUs (AMD EPYC, Intel Xeon).", "searches for saddles and their ends with a learned potential, and not DFT (86 atoms): 12 s on one shared H100.", "rev-vdW-DF2 force constants of an adsorbate by finite differences in our DFT code (86 atoms): 1,975 s on 16 vCPUs (Intel Xeon)."]}